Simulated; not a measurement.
{"formula": "BaLaNiRuO6", "space_group": "I-4", "property": "band gap and magnetic moments under pressure", "method": {"name": "r²SCAN+U (U = 2.4 eV on Ni), from cells of slightly less and more volume with the shape and atoms relaxed, at 0 K", "program": "dft", "known_error": "In our tests of r²SCAN on nine mostly stiff crystals without moments, the gap's dE/d ln V was on average 1.0 eV from the measured one and its dE/dP 7 meV per GPa, though a soft crystal's error per GPa can be many times that, and those tests say nothing of a magnet's slopes."}, "notes": ["The remaining notes are on the crystal's structure and ground state.", "r²SCAN+U can choose the wrong magnetic order, or give one to a crystal that really has none."], "caution": "Some of these results are doubtful; see the notes after them.", "structure": {"cell": {"a": 5.585, "c": 8.065}, "sites": [["Ba", "2a", 0, 0, 0], ["La", "2b", 0, 0, 0.5], ["Ni", "2c", 0, 0.5, 0.25], ["Ru", "2d", 0, 0.5, 0.75], ["O", "4f", 0, 0.5, 0.5072], ["O", "8g", 0.1997, 0.2127, 0.7335]], "relaxed_in": "r²SCAN+U (U = 2.4 eV on Ni)", "starting_structure": "a calculated one from the Alexandria database"}, "values": {"gap_slope_with_pressure_meV_per_GPa": null, "gap_slope_with_log_volume_eV": null, "least_direct_gap_slope_with_log_volume_eV": -0.12, "log_moment_slope_with_log_volume": 0.13, "hydrostatic_bulk_modulus_GPa": 161}, "ground_state": {"method": "r²SCAN+U", "program": "dft", "energy_above_hull_meV_per_atom": 27, "band_gap_eV": 1.38, "magnetic_order": "antiferromagnetic"}, "notes_on_the_results": {"notes": ["With 2% less and more volume (steps of 0.02 in ln V), and the shape and atoms relaxed, in the same magnetic order, the pressure changes by +3.38 and −3.08 GPa, which is a bulk modulus of 161 GPa. Each 1% of volume changes a by 0.34% and c by 0.31%.", "The r²SCAN+U gap changes by −28 meV when squeezed and by +16 meV when stretched. Those make no single slope, as the top of the valence bands moves to another k-point when stretched. The squeezed side alone gives a dE/d ln V of 1.38 eV and the stretched side 0.82, and neither counts as a result.", "The least direct gap changes by +2 meV when squeezed and by −3 meV when stretched, so its dE/d ln V is −0.12 eV and its dE/dP is 0.8 meV per GPa.", "The integral of the spin density's size, which is 0.49 μB per atom, changes by −0.27% when squeezed and by +0.25% when stretched, so d ln m/d ln V is 0.13.", "Its elastic constants didn't settle whether the structure is mechanically stable, and these results are for it with its symmetry kept.", "A slope of under 1 eV in the volume is within the method's error, so even its sign is unsure.", "The remaining notes are on the crystal's structure and ground state.", "The crystal lies 27 meV per atom above another structure of this formula, one from our own calculations in space group P-1.", "A non-collinear magnetic order, of which none was calculated, is likely to be lower.", "In its magnetic order, a distortion shifts atoms by up to 0.01 Å, which is averaged out in the structure that is given.", "The crystal has moments on Ru, which has no U, and in our tests on such compounds the gap in r²SCAN+U was typically a third of HSE06's.", "The ground state leaves out spin–orbit coupling, which is strong on Ru, and can change or remove the moments, and with them the order and any gap."]}, "run_times": {"this_property": ["r²SCAN+U relaxation in a fixed cell, 7 runs (20 atoms, 150 k-points, spin-polarised): from 30 s (3 steps) to 2.1 min (5 steps) on 16 vCPUs, summing to 8.1 min.", "r²SCAN+U single point with band energies, 3 runs (20 atoms, 150 k-points, bands at 53 k-points, spin-polarised): 21 to 37 s each on 16 vCPUs (AMD EPYC), summing to 87 s.", "Together these used 2.5 vCPU-hours."]}}